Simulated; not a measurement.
{"formula": "MgNiSi3", "space_group": "Cmmm", "property": "optical response and colour of a metal", "method": {"name": "r²SCAN", "program": "dft", "known_error": "In our tests on 21 metals, its reflectance near 633 nm missed the measured one by 4 percentage points in the median, but by 19 to 28 in copper, TiN and AuAl₂, and in an earlier test by 38 in VN."}, "notes": ["The spectrum is that of independent particles, without local fields or spin–orbit coupling. The free electrons' damping isn't calculated, but taken as 0.1 eV. The transitions between bands are smeared by 0.1 eV, and their lifetimes, which would smooth peaks and dips, are left out.", "A reflectance is a flat surface's at normal incidence, and the colour is that of its mirror reflection in daylight. They and ε are means over polarisations. The film is free-standing and has that mean ε, and the sunlight is AM1.5G. The sphere is far smaller than the wavelength, and a value for a range is a mean over photon energy. The dip is the lowest clear local minimum from 390 to 750 nm, and its place is only rough.", "The lowest plasmon is taken as the first energy at which ε₁ rises through zero with an ε₂ under 2, or under 5 if that zero is sharp. The strongest peak of energy loss can lie far higher. Over 8 eV ε₁ often grazes zero, so the plasmon can be many eV wide, and another zero could have counted. Its energy hasn't been tested against measurement."], "structure": {"cell": {"a": 3.775, "b": 21.094, "c": 3.844}, "sites": [["Mg", "4i", 0, 0.1638, 0], ["Ni", "4j", 0, 0.3872, 0.5], ["Si", "4i", 0, 0.4442, 0], ["Si", "4j", 0, 0.0556, 0.5], ["Si", "4j", 0, 0.2821, 0.5]], "relaxed_in": "r²SCAN", "starting_structure": "a calculated one from the Alexandria database"}, "values": {"unscreened_plasma_energy_of_free_electrons_eV": 4.81, "least_unscreened_plasma_energy_over_polarisations_eV": 2.27, "polarisation_of_plasmon_and_onset": "along c", "lowest_plasmon_eV": 17.89, "interband_onset_eV": null, "reflectance_percent": {"450 nm": 50, "550 nm": 48, "633 nm": 49, "650 nm": 50}, "permittivity_at_633_nm": {"ε1": 7.3, "ε2": 15}, "dip_in_reflectance": {"wavelength_nm": 600, "reflectance_percent": 47}, "interband_ε2": {"0.5 eV": 43, "0.75 eV": 29, "1 eV": 26, "1.25 eV": 20, "1.5 eV": 14, "2 eV": 15, "3 eV": 19, "5 eV": 10}, "colour_CIELAB": {"L*": 75, "a*": 1, "b*": -2, "C*": 2}, "sunlight_absorbed_by_an_opaque_piece_percent": 43, "daylight_through_a_10_nm_film_percent": 23, "width_of_hyperbolic_range_eV": 0.0, "absorption_of_a_small_sphere_in_water_um2_per_um3": {"400 to 700 nm": 13, "700 to 1350 nm": 5.6}, "mean_interband_ε2_from_800_to_2500_nm": 25}, "ground_state": {"method": "r²SCAN", "program": "dft", "energy_above_hull_meV_per_atom": 71, "magnetic_order": "none"}, "notes_on_the_results": {"notes": ["The free electrons' plasma energy is 4.81 eV (5.5 along a, 2.3 along b and 5.8 along c). The plasmon is given for light polarised along c, where the crystal conducts best. That polarisation's ε₁ first rises through zero at 1.98 eV, but with an ε₂ of 9.9 that is too damped to count as a plasmon. The lowest zero that is sharp, or has little loss, is the plasmon at 17.89 eV.", "Up to 8 eV, the mean ε₂ of the transitions between bands has a local peak of 21 at 2.6 eV. For light polarised along c, the ε₂ of the transitions between bands is already over 1 at 0.3 eV, the lowest energy that is looked at, so no onset is given. A clear window, in which it stays under 1 just above the plasmon, is looked for only where the plasmon lies under 5 eV.", "At 633 nm, by axis, ε is −2.0 + 16i along a, 24 + 20i along b and −0.61 + 10i along c. Depending on the polarisation, it reflects 52% along a, 51% along b and 43% along c, a contrast of 9 points.", "The absorption of a small sphere of it in water has no strong, clear peak between 0.5 and 5 eV, but rises to 49 μm² per μm³ by 5 eV. The sphere's plasmon needs ε₁ near −3.5 and a small ε₂.", "From 0.36 eV to 2.10 eV, ε₁ is negative for one polarisation and positive for another, and that is the widest of several such stretches. But to count as hyperbolic it has to be larger in size than ε₂ in both, and no such range is 0.05 eV wide. Within that stretch it comes nearest at 1.25 eV, where ε is −15 + 29i along a, 9.5 + 14i along b and −13 + 20i along c."]}, "run_times": {"this_property": ["r²SCAN single point with independent-particle optics (10 atoms, 495 k-points, 99 bands, k·p interpolation between the k-points): 80 s on 4 vCPUs (AMD EPYC)."]}}